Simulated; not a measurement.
{"formula": "FeNi9Ge2", "space_group": "P4/mmm", "property": "magnetic moments under pressure", "method": {"name": "r²SCAN, from cells of slightly less and more volume with the shape and atoms relaxed, at 0 K", "program": "dft", "known_error": "In our tests of r²SCAN on three strongly magnetic metals, the net moment's fall with pressure was within 12% of the measured one in two of them, but three times too small in YFe₂, and in 29 crystals whose d ln m/d ln V was 1 or more, another meta-GGA found no magnetic order in half, and typically differed by a factor of two in the rest."}, "notes": ["The remaining notes are on the crystal's structure and ground state.", "r²SCAN puts the magnetic metals Cr, Fe and Co too low in energy beside many of their compounds, so one that has been made can seem unstable, most of all where that element is among its competing phases.", "r²SCAN can give a metal moments that are too large, or that the real one lacks, and can choose the wrong order."], "caution": "The crystal's structure or ground state is in some doubt; see the notes after the results.", "values": {"log_moment_slope_with_log_volume": 0.63, "hydrostatic_bulk_modulus_GPa": 212}, "structure": {"cell": {"a": 3.536, "c": 10.551}, "sites": [["Fe", "1a", 0, 0, 0], ["Ni", "1c", 0.5, 0.5, 0], ["Ni", "2e", 0, 0.5, 0.5], ["Ni", "2h", 0.5, 0.5, 0.3334], ["Ni", "4i", 0, 0.5, 0.1639], ["Ge", "2g", 0, 0, 0.3328]], "relaxed_in": "r²SCAN", "starting_structure": "a calculated one from the Alexandria database"}, "ground_state": {"method": "r²SCAN", "program": "dft", "energy_above_hull_meV_per_atom": 12, "magnetic_order": "ferromagnetic", "kind_of_order_is_decided_in_this_method": false}, "notes_on_the_results": {"notes": ["With 2% less and more volume (steps of 0.02 in ln V), and the shape and atoms relaxed, in the same magnetic order, the pressure changes by +4.44 and −4.03 GPa, which is a bulk modulus of 212 GPa. Each 1% of volume changes a by 0.34% and c by 0.32%.", "The integral of the spin density's size, which is 0.65 μB per atom, changes by −1.26% when squeezed and by +1.27% when stretched, so d ln m/d ln V is 0.63. The net moment changes by −0.030 and +0.028 μB per formula unit.", "The remaining notes are on the crystal's structure and ground state.", "The magnetic order is undecided, since the lowest states are too close to rank with confidence."]}, "run_times": {"this_property": ["r²SCAN relaxation in a fixed cell, 5 runs (12 atoms, 726 k-points, spin-polarised): from 18 s (1 step) to 31 s (3 steps) on 16 vCPUs (Intel Xeon), summing to 2.0 min."]}}